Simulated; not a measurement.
{"formula": "Cu2TiGa", "space_group": "F-43m", "property": "Bader charges", "method": {"name": "r²SCAN, with Bader's analysis of the density", "program": "our DFT code", "known_error": "In our tests on over 100 crystals, our DFT code's and VASP's mean charges of an element differed by 0.01 e in the median, and by about 0.3 e at most, in perchlorates, where our DFT code's match a calculation with all the electrons."}, "notes": ["Sites are numbered by element in the order of the structure's list, and are given only where an element's atoms differ by 0.05 e or more.", "A Bader charge is not an oxidation state: in a salt it's usually smaller, and in an alloy it also counts how the atoms share the space.", "Our own script averages the atoms' charges, and gives any maximum of the density on a bond between two like atoms of a non-metal or metalloid to those atoms.", "Electrons between the atoms, as in an electride, count as an atom's unless the density has a maximum there."], "caution": "The crystal's structure or ground state is in some doubt; see the notes after the results.", "structure": {"cell": {"a": 5.98}, "sites": [["Cu", "4a", 0, 0, 0], ["Cu", "4c", 0.25, 0.25, 0.25], ["Ti", "4b", 0.5, 0.5, 0.5], ["Ga", "4d", 0.75, 0.75, 0.75]], "relaxed_in": "r²SCAN", "starting_structure": "a calculated one from the Open Quantum Materials Database"}, "values": {"mean_charges_e": {"Cu": -0.4, "Ti": 1.28, "Ga": -0.48}, "charges_of_unlike_sites_e": {"Cu1": -0.29, "Cu2": -0.51}, "mean_basin_volumes_Å3": {"Cu": 13.7, "Ti": 10.3, "Ga": 15.8}}, "ground_state": {"method": "r²SCAN", "program": "our DFT code", "energy_above_hull_meV_per_atom": 81, "magnetic_order": "none"}, "notes_on_the_results": {"notes": ["The remaining notes are on the crystal's structure and ground state.", "Another structure of this formula, one from the Materials Project in space group Fm-3m, lies 62 meV per atom below the crystal."]}, "run_times": {"this_property": ["Our DFT code, r²SCAN single point with Bader charges (4 atoms, 16×16×16 k-mesh): 15 s on 4 vCPUs (Intel Xeon)."]}}